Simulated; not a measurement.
{"formula": "SrZr4Se8", "space_group": "R-3m", "property": "band gap", "method": {"name": "HSE06, without phonons or spin–orbit coupling", "program": "dft", "known_error": "In our tests HSE06 closed several narrow gaps, of up to 0.3 eV, and an optical one of 0.75 eV. A zero can also be false where the real crystal has a lower symmetry."}, "notes": ["The calculation keeps the crystal's symmetry, so it could miss a gap that needs orbitals or charges to order, or atoms to pair."], "structure": {"cell": {"a": 7.556, "c": 21.859}, "sites": [["Sr", "3a", 0, 0, 0], ["Zr", "3b", 0, 0, 0.5], ["Zr", "9d", 0.5, 0, 0.5], ["Se", "6c", 0, 0, 0.2393], ["Se", "18h", 0.1636, 0.8364, 0.5737]], "relaxed_in": "r²SCAN+rVV10", "starting_structure": "a calculated one from the Alexandria database"}, "values": {"band_gap_eV": 0.0}, "ground_state": {"method": "r²SCAN+rVV10", "program": "dft", "energy_above_hull_meV_per_atom": 8, "band_gap_eV": 0.0, "magnetic_order": "none"}, "run_times": {"this_property": ["HSE06 single point with band energies (13 atoms, 50 k-points, bands at 4 k-points): 88 s on 16 vCPUs (AMD EPYC)."]}}